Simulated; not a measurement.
{"formula": "SrMgSnSe4", "space_group": "Fdd2", "property": "relaxed structure and ground state", "method": {"name": "vdW-DF2", "program": "VASP 6.6.1", "in_general": "The crystal is relaxed with density functional theory in VASP, a plane-wave PAW code, using vdW-DF2, a nonlocal van der Waals functional, with spin. DFT starts from a learned potential's guess (PET-MAD or PET-OMat) where that lies near the starting structure, and from the starting structure too where the guess goes far. A few collinear magnetic orders are tried wherever a moment survives, and the relaxation keeps the starting symmetry unless such an order lowers it. All this is at 0 K, for perfectly ordered crystals, without zero-point energy, spin–orbit coupling or a Hubbard U. VASP gives the energies, forces and stresses, and our own optimiser moves the atoms and the cell, with the stress corrected for the finite cutoff."}, "values": {"volume_Å3_per_atom": 31.83, "density_g_per_cm3": 4.07, "formation_energy_eV_per_atom": -1.162, "band_gap_eV": 1.44, "least_direct_gap_eV": 1.45, "magnetic_order": "none"}, "structure": {"cell": {"a": 22.678, "b": 22.696, "c": 13.855}, "sites": [["Sr", "8a", 0, 0, 0], ["Sr", "8a", 0, 0, 0.4971], ["Sr", "16b", 0.0017, 0.2473, 0.9982], ["Mg", "16b", 0.0721, 0.3747, 0.2832], ["Mg", "16b", 0.1115, 0.3763, 0.7489], ["Sn", "16b", 0.0701, 0.125, 0.2082], ["Sn", "16b", 0.1138, 0.1248, 0.747], ["Se", "16b", 0.03, 0.1234, 0.876], ["Se", "16b", 0.0318, 0.3759, 0.616], ["Se", "16b", 0.0388, 0.3743, 0.1034], ["Se", "16b", 0.0411, 0.1267, 0.391], ["Se", "16b", 0.1244, 0.2138, 0.6254], ["Se", "16b", 0.1249, 0.0375, 0.6222], ["Se", "16b", 0.1248, 0.0358, 0.1254], ["Se", "16b", 0.1246, 0.2135, 0.123]], "relaxed_in": "vdW-DF2", "starting_structure": "a measured one from the Crystallography Open Database", "before_relaxation": {"space_group": "Fdd2", "cell": {"a": 21.76, "b": 21.858, "c": 13.406}, "sites": [["Sr", "8a", 0, 0, 0], ["Sr", "8a", 0, 0, 0.4958], ["Sr", "16b", 0.002, 0.2473, 0.9963], ["Mg", "16b", 0.0738, 0.3746, 0.2809], ["Mg", "16b", 0.1118, 0.3765, 0.7493], ["Sn", "16b", 0.0693, 0.1251, 0.2063], ["Sn", "16b", 0.1148, 0.1246, 0.7467], ["Se", "16b", 0.0317, 0.1232, 0.875], ["Se", "16b", 0.0323, 0.3758, 0.614], ["Se", "16b", 0.0377, 0.3743, 0.1014], ["Se", "16b", 0.0395, 0.1267, 0.3861], ["Se", "16b", 0.1225, 0.2146, 0.6289], ["Se", "16b", 0.1234, 0.037, 0.6249], ["Se", "16b", 0.1241, 0.0352, 0.1288], ["Se", "16b", 0.1236, 0.2144, 0.1262]]}}, "measured": ["Measured at an unlisted temperature: a = 21.760 Å, b = 21.858 Å and c = 13.406 Å (Assoud et al., Chemistry of Materials, 2004; COD 4000405). The relaxed volume is 11.8% larger. In the measured cell, the relaxed fractional coordinates put every atom within 0.08 Å of its measured place."], "notes_on_the_results": {"notes": ["Relaxed SrMgSnSe₄: space group Fdd2, 56 atoms in the primitive cell, 31.83 Å³ per atom, 4.07 g/cm³", "Neighbours: Sr1, Sr2 and Sr3 have 8 Se at 3.32 to 3.47 Å. Mg1 and Mg2 have 4 Se at 2.58 to 2.67 Å [MgSe₄, with angles of 97 to 126°]. Sn1 and Sn2 have 4 Se at 2.61 to 2.65 Å [SnSe₄, with angles of 99 to 123°]. Se1, Se2, Se3, Se4, Se5, Se6, Se7 and Se8 have 1 Sn at 2.61 to 2.65 Å, 1 Mg at 2.58 to 2.67 Å and 2 Sr at 3.32 to 3.47 Å. The shortest Mg–Sn distance is 3.44 Å.", "Formation energy: −1.162 eV per atom, from fcc Sr (space group Fm-3m), hcp Mg (space group P6_3/mmc), grey Sn (space group Fd-3m) and trigonal Se (space group P3_121).", "Magnetism: no moments survive from a start with parallel spins.", "Band gap (vdW-DF2): 1.44 eV, indirect, from a point near k = (0.73, 0, 0) to Γ. At their nearest, the two edges' k-points lie 0.20 Å⁻¹ apart. The least direct gap is 1.45 eV, at Γ. Here k is in the reciprocal axes of the conventional cell."]}, "run_times": {"this_calculation": ["The learned potential PET-MAD, first guess at the structure, which DFT may not use (56 atoms): 12 s on 4 vCPUs (Intel Xeon).", "VASP, vdW-DF2 single point, 2 runs (56 atoms): 37 min (16 k-points) and 59 min (4 k-points, spin-polarised, light settings) on 32 vCPUs (AMD EPYC).", "The learned potential PET-OMat, finite-difference Hessian to precondition DFT's relaxation (56 atoms): 19 s on 4 vCPUs (Intel Xeon).", "VASP, vdW-DF2 relaxation (56 atoms, 4 k-points, 4 steps): 68 min on 32 vCPUs (AMD EPYC).", "VASP, vdW-DF2 single point with band energies, with its SCF unconverged (56 atoms, 9 k-points): 69 min on 32 vCPUs (AMD EPYC).", "VASP, vdW-DF2 single point with band energies (56 atoms, 16 k-points, bands at 56 k-points): 6.6 h on 32 vCPUs (AMD EPYC).", "Together these used 337 vCPU-hours."]}}